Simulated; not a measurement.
{"formula": "Ba3CaIr2O9", "space_group": "C2/c", "property": "surface energy and work function", "of": {"face": "(0 0 1)", "terminations": ["BaO3, with Ir at 1.11 Å beneath it as cut", "Ca, with BaO3 at 1.28 Å beneath it as cut"]}, "method": {"name": "r²SCAN on a slab", "program": "dft", "known_error": "In our r²SCAN tests on four faces of Fe and Ni, work functions were 0.25 to 1.0 eV too low, and Fe's mean surface energy matched measurement; other magnets' are untested."}, "notes": ["The slab was started in the crystal's magnetic order, and no other was tried at the face.", "The surface stress is rough: in our test on one face of a metal, it went from 0.8 to 1.9 N/m with the mesh and the thickness.", "The moments are sizes, for each element's outermost atoms, however deep those lie. Each is within a sphere whose radius is about 0.4 of its atom's shortest bond, so a change in that bond at the face changes the value by that alone.", "The cut breaks 19.9 Ba–O (2.93 to 3.04 Å) and 10.0 Ca–O (2.24 Å) bonds per nm², for the two new faces together.", "The slab's two sides differ, so its energy and stress are their means, and any pair of numbers is in the order of the terminations.", "The slab is bare and stoichiometric. A learned potential (PET-OMat) chose its cut and starting positions, from which r²SCAN relaxed it, with its middle held. A reconstruction may have been missed, and no other thickness was tried.", "The values leave out spin–orbit coupling.", "The remaining notes are on the crystal's structure and ground state.", "The crystal's structure is within 0.1 Å of space group P6_3/mmc.", "Without a U, r²SCAN can turn an insulating oxide or halide with moments into a metal.", "The magnetic orders were compared without spin–orbit coupling, which is strong on Ir, and can change which is lowest.", "r²SCAN can give a metal moments that are too large, or that the real one lacks, and can choose the wrong order."], "caution": "Some of these results are doubtful; see the notes after them.", "structure": {"cell": {"a": 5.895, "b": 10.217, "c": 14.572, "beta": 90.3}, "sites": [["Ba", "4e", 0, -0.0001, 0.25], ["Ba", "8f", 0.001, 0.3333, 0.5863], ["Ca", "4a", 0, 0, 0], ["Ir", "8f", 0.0022, 0.3332, 0.1638], ["O", "4e", 0, 0.4886, 0.25], ["O", "8f", 0.0041, 0.1795, 0.0882], ["O", "8f", 0.2268, 0.4103, 0.4131], ["O", "8f", 0.2334, 0.2554, 0.2515], ["O", "8f", 0.2354, 0.4104, 0.09]], "relaxed_in": "r²SCAN", "starting_structure": "a calculated one from the Materials Project", "slab": {"atoms": 60, "thickness_A": 14.6, "surface_cell": {"a": 5.9, "b": 10.21, "gamma": 90.0}}}, "values": {"mean_surface_energy_J_per_m2": 1.1, "work_function_eV": [4.14, 0.94], "mean_tensile_surface_stress_averaged_over_directions_N_per_m": 0.2, "outer_atoms_move_out_from_slab_middle_A": [{"O": -0.03, "Ba": -0.2}, {"Ca": -0.23}], "moment_within_spheres_of_topmost_atoms_μB": [{"Ir": 0.97}, {"Ir": 0.01}], "their_moment_within_spheres_in_the_crystal_μB": [{"Ir": 0.34}, {"Ir": 0.34}]}, "ground_state": {"method": "r²SCAN", "program": "dft", "energy_above_hull_meV_per_atom": 8, "magnetic_order": "antiferromagnetic"}, "notes_on_the_results": {"notes": ["Those differ slightly, which adds to the error of any difference between the runs, and can by itself fail a check.", "A work function as low as this is doubtful, and the real one is probably higher.", "Another cut of this face gives 1.1 J/m².", "Another cut of this face, which the learned potential puts about as low or lower, wasn't calculated to the end or failed a check.", "The remaining notes are on the crystal's structure and ground state.", "Another structure of this formula, one from the Materials Project in space group P-3m1, lies 5 meV per atom below the crystal.", "In its magnetic order, a distortion strains the crystal by up to 0.5% and shifts atoms by up to 0.06 Å, which is averaged out in the structure that is given.", "Spin–orbit coupling takes the ground state's density of states at the Fermi level from 0.22 to 0.52 per eV per atom. So large a change may come from a sharp peak, and is then unreliable.", "By the formula's charges, its Ir has four 5d electrons, and in an octahedron spin–orbit coupling usually leaves such an ion with no moment (J = 0). So the real crystal may well have no moments on Ir, and no order of them. In our tests K₂OsBr₆ and Ba₂YIrO₆ kept their moments even with the coupling, though both are really non-magnetic (Warzanowski et al., doi:10.1103/PhysRevB.108.125120, 2023; and Hammerath et al., arXiv:1707.06027, 2017)."]}, "run_times": {"this_property": ["The learned potential PET-OMat, first guess at the structure, which DFT may not use (60 atoms): 11 s on 4 vCPUs (AMD EPYC).", "The learned potential PET-OMat, screening and relaxations of candidate slabs, 7 runs: from 9 s (at most 96 atoms) to 6.4 min (at most 164 atoms, 4 faces) on 16 vCPUs, summing to 21 min.", "r²SCAN relaxation in a fixed cell, 3 runs (spin-polarised, cell with vacuum): from 6.4 min (60 atoms, 28 k-points, 9 steps) to 14 min (60 atoms, 28 k-points, 12 steps) on 16 vCPUs (AMD EPYC), summing to 31 min.", "r²SCAN relaxation in a fixed cell (120 atoms, 12 k-points, spin-polarised, cell with vacuum, 6 steps): 8.7 min on 32 vCPUs (AMD EPYC).", "r²SCAN single point, 8 runs (spin-polarised): from 5.5 min (60 atoms, 264 k-points) to 15 min (120 atoms, 20 k-points, cell with vacuum) on 16 vCPUs (AMD EPYC), summing to 60 min.", "r²SCAN single point with band energies, 2 runs (120 atoms, bands at 14 k-points, spin-polarised, cell with vacuum): 13 min (24 k-points) and 21 min (20 k-points) on 16 vCPUs (AMD EPYC).", "r²SCAN relaxation in a fixed cell, with its SCF unconverged (60 atoms, 28 k-points, spin-polarised, cell with vacuum): 22 min on 16 vCPUs (AMD EPYC).", "r²SCAN relaxation in a fixed cell (60 atoms, 28 k-points, spin-polarised, cell with vacuum, 14 steps): 3.9 h on 32 vCPUs (Intel Xeon).", "Together these used 174 vCPU-hours.", "These runs were for 5 cuts of its faces together."]}}